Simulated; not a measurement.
{"formula": "RbSb2", "space_group": "C2/m", "property": "point defect", "of": {"defect": "C on Sb's site", "site": ["Sb", "4i", 0.0968, 0, 0.6093]}, "method": {"name": "HSE06 supercell at one k-point, with the atoms held where r²SCAN+rVV10 left them after a search in PBEsol, and corrected for its size", "program": "VASP 6.6.1, with our DFT code for the band gap and the permittivities, and pydefect 0.10.1 for the correction"}, "notes": ["Only the nearest neighbours are listed, so longer bonds may be left out.", "The remaining notes are on the crystal's structure and ground state.", "Without spin–orbit coupling, a narrow gap in r²SCAN+rVV10 of a compound of Sb, Te, Hg or Tl can be too wide as well as too narrow."], "caution": "Some of these results are doubtful; see the notes after them.", "structure": {"cell": {"a": 13.911, "b": 4.166, "c": 8.592, "beta": 105.25}, "sites": [["Rb", "4i", 0.1637, 0, 0.1993], ["Sb", "4i", 0.0968, 0, 0.6093], ["Sb", "4i", 0.4331, 0, 0.1847]], "relaxed_in": "r²SCAN+rVV10", "starting_structure": "a calculated one from the Materials Project"}, "values": {"host_band_gap_eV": 0.88, "stable_charges": [1, 0, -1], "transition_levels": [{"charges": "+1/0", "above_valence_band_eV": 0.13, "below_conduction_band_eV": 0.75}, {"charges": "0/-1", "above_valence_band_eV": 0.66, "below_conduction_band_eV": 0.22}]}, "ground_state": {"method": "r²SCAN+rVV10", "program": "our DFT code", "energy_above_hull_meV_per_atom": 0, "magnetic_order": "none"}, "notes_on_the_results": {"notes": ["Charges from +1 to −1 were calculated, in a supercell of 48 atoms whose images lie 12.0 Å apart. There, at one mean-value k-point, away from Γ, VASP relaxed ten defect structures with PBEsol, and then, with r²SCAN+rVV10, the best at each charge that the defect held. A relaxation stops, often at its first step in the second functional, once it is predicted to gain under 4 meV more in the first or 8 meV in the second, and that gain is counted. One that runs out of steps may have up to 50 meV left. The size correction (after Kumagai and Oba) uses a static permittivity of 7.3 to 12.7 by axis. Of two sites it is on the one that is lowest at a charge of −1, by 0.51 eV in PBEsol. Its other charges were started only there, and on another site its levels may differ.", "VASP then ran HSE06 on three of the defect's structures and on the perfect cell, with the atoms held. Those are the states that were stable in r²SCAN or might become so, and the hybrid hasn't tested any other charge. The valence-band top is the perfect cell's highest level, moved by r²SCAN's step from its k-point to the true top, and the gap of 0.9 eV is HSE06's by our DFT code. These values leave out spin–orbit coupling, which narrows the ground state's gap by 0.05 eV.", "As the Fermi level rises through the gap, the defect's charge goes from +1 to 0, then −1. (+1/0) lies 0.13 eV above the valence-band top and 0.75 eV below the conduction-band bottom. (0/−1) lies 0.66 eV above the valence-band top and 0.22 eV below the conduction-band bottom.", "Counting from the valence-band top, the study from r²SCAN+rVV10's energies, in the same gap, has (+1/0) at 0.09 eV; (0/−1) at 0.54 eV.", "At a charge of −1, it has 3 Sb at 2.24 to 2.29 Å, where Sb had 3 Sb at 2.84 Å, and one Rb atom has moved 0.8 Å towards the defect's site. At a charge of 0, with one unpaired electron and 60% of the atoms' spin on one C, it has 3 Sb at 2.16 Å, where Sb had 3 Sb at 2.84 Å, and lies 0.9 Å off the site. At a charge of +1, it has 3 Sb at 2.14 to 2.16 Å, where Sb had 3 Sb at 2.84 Å, and lies 0.9 Å off the site."], "on_the_method": {"known_error": "Only two deep acceptors' levels were checked, which were 0.06 and 0.13 eV deeper than measured."}}, "run_times": {"this_property": ["Our DFT code, r²SCAN single point, 2 runs (6 atoms): 6 s (36 k-points) and 29 s (200 k-points) on 4 vCPUs.", "Our DFT code, r²SCAN single point with band energies (6 atoms, 120 k-points, bands at 168 k-points): 10 s on 16 vCPUs (AMD EPYC).", "Our DFT code, r²SCAN single point with band energies (6 atoms, 120 k-points, bands at 35 k-points): 13 s on 4 vCPUs (AMD EPYC).", "Our DFT code, HSE06 single point with band energies (6 atoms, 80 k-points, bands at 4 k-points): 2.6 min on 16 vCPUs (AMD EPYC).", "Our DFT code, r²SCAN single point with band energies (6 atoms, 96 k-points, bands at 4 k-points): 10 s on 4 vCPUs (AMD EPYC).", "Our DFT code, r²SCAN DFPT Γ-point phonons, permittivity and Born charges with their ground state (6 atoms, 120 k-points, 605-point k-mesh for the density and further k-points of its own for the field's response): 52 s on 16 vCPUs (AMD EPYC).", "pydefect, finite-size charge corrections, 11 runs: 2 to 3 s each on 4 vCPUs, summing to 23 s.", "Its runs, timed or not, include those on the perfect crystal, and the semilocal search for the defect's structures."]}}